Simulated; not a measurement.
{"formula": "Sr3Pt4Ga7", "space_group": "C2/m", "property": "relaxed structure and formation energy", "method": {"name": "r²SCAN", "program": "our DFT code", "known_error": "On alloys and other crystals with few anions or none in our tests, it missed measured formation enthalpies by 0.05 eV per atom and volumes by 1.5% on average. Its competing phases and elements may have used any of our builds. Put on one zero, their energies agreed within 0.13 meV per atom in nine of ten, but about one magnetic run in fifty ended in another state."}, "notes": ["A learned potential took the relaxation's first steps, and DFT finished it. No distortion of lower symmetry was looked for, except any that an order of spins or orbitals brings, so the crystal may be unstable against one.", "The values with spin–orbit coupling rest on a further run, with no atom moved. All the others leave it out. In our tests on six compounds, our DFT code and VASP differed by 0.01 eV per atom on average in the coupling's effect on the formation energy.", "The hull is built from a list of measured and predicted phases of these elements, in the same method. Most of those were relaxed by a learned potential and then loosely by DFT, which in a few left the potential's cell as it was.", "In our tests the cohesive energies of 22 transition metals missed by 0.4 eV per atom on average, and a compound carries its elements' errors in proportion.", "The states at the Fermi level are averaged over about 0.1 eV.", "A label such as Sr1 counts that element's sites, in the structure's order.", "The formation energy is relative to fcc Sr (ferromagnetic in r²SCAN, unlike the real metal; the moments lower that metal by about 8 meV per Sr atom), fcc Pt and α-Ga.", "Our list of phases has no other structure of this formula, so none was compared."], "structure": {"cell": {"a": 16.149, "b": 4.377, "c": 9.442, "beta": 123.84}, "sites": [["Sr", "2a", 0, 0, 0], ["Sr", "4i", 0.3062, 0, 0.3], ["Pt", "4i", 0.1216, 0, 0.848], ["Pt", "4i", 0.3436, 0, 0.7097], ["Ga", "2c", 0, 0, 0.5], ["Ga", "4i", 0.1564, 0, 0.4289], ["Ga", "4i", 0.3228, 0, 0.9712], ["Ga", "4i", 0.4987, 0, 0.2896]], "relaxed_in": "r²SCAN", "before_relaxation": {"source": "a calculated one from the Alexandria database", "space_group": "C2/m", "cell": {"a": 16.247, "b": 4.438, "c": 9.516, "beta": 123.87}, "sites": [["Sr", "2a", 0, 0, 0], ["Sr", "4i", 0.3067, 0, 0.3018], ["Pt", "4i", 0.1216, 0, 0.8473], ["Pt", "4i", 0.3434, 0, 0.7109], ["Ga", "2c", 0, 0, 0.5], ["Ga", "4i", 0.156, 0, 0.428], ["Ga", "4i", 0.321, 0, 0.9696], ["Ga", "4i", 0.4981, 0, 0.2879]]}}, "values": {"formation_energy_eV_per_atom": -0.767, "energy_above_hull_meV_per_atom": 84, "cohesive_energy_eV_per_atom": 4.19, "band_gap_eV": 0.0, "states_at_fermi_level_per_eV_per_atom": 0.34, "unenhanced_sommerfeld_coefficient_mJ_per_K2_per_mol_of_atoms": 0.8, "density_g_per_cm3": 9.17, "volume_Å3_per_atom": 19.8, "magnetic_order": "none", "formation_energy_with_spin_orbit_eV_per_atom": -0.747, "band_gap_with_spin_orbit_eV": 0.0, "states_at_fermi_level_with_spin_orbit_per_eV_per_atom": 0.34, "dimensions_of_bonding": 3, "is_polar": false, "nearest_neighbours_Å": {"Pt–Ga": 2.54, "Sr–Pt": 3.01, "Sr–Ga": 3.12}, "neighbours": {"Sr1": "6 Pt (2 at 3.01 and 4 at 3.31 Å) and 10 Ga (2 at 3.37, 4 at 3.49 and 4 at 3.51 Å)", "Sr2": "10 Ga at 3.12 to 3.40 Å and 6 Pt at 3.15 to 3.60 Å", "Pt1": "6 Ga (2 at 2.61, 3 at 2.73 and 1 at 2.77 Å) and 4 Sr (1 at 3.01, 2 at 3.15 and 1 at 3.60 Å)", "Pt2": "5 Ga at 2.54 to 2.69 Å and 4 Sr (2 at 3.23 and 2 at 3.31 Å)", "Ga1": "2 Pt at 2.73 Å, 6 Ga at 2.95 Å and 4 Sr at 3.40 Å [cuboctahedron]", "Ga2": "3 Pt (2 at 2.55 and 1 at 2.69 Å), 5 Ga (1 at 2.95, 2 at 3.05 and 2 at 3.35 Å) and 4 Sr (2 at 3.16, 1 at 3.26 and 1 at 3.37 Å)", "Ga3": "4 Pt (2 at 2.61, 1 at 2.67 and 1 at 2.77 Å), 1 Ga at 2.76 Å and 5 Sr (2 at 3.12, 1 at 3.26 and 2 at 3.49 Å) [2 more Ga at 3.47 Å]", "Ga4": "3 Pt (1 at 2.54 and 2 at 2.73 Å), 5 Ga (1 at 2.76, 2 at 2.95 and 2 at 3.05 Å) and 4 Sr (1 at 3.17, 1 at 3.37 and 2 at 3.51 Å)"}, "lowest_mixture_of_other_formulas": [{"formula": "Sr2Pt3Ga5", "space_group": "Ibam", "share_of_atoms": 0.714, "formation_energy_eV_per_atom": -0.857, "structure_is_from": "Alexandria"}, {"formula": "SrPtGa2", "space_group": "Cmcm", "share_of_atoms": 0.286, "formation_energy_eV_per_atom": -0.835, "structure_is_by_analogy": true}], "energy_above_that_mixture_meV_per_atom": 84}, "notes_on_the_results": {"notes": ["No lower state came from starting with parallel or opposed spins."]}, "run_times": {"relaxation_and_ground_state": ["The learned potential PET-MAD, first guess at the structure, which DFT may not use (14 atoms): 22 s on 4 vCPUs (AMD EPYC).", "Our DFT code, r²SCAN single point, 3 runs (14 atoms): from 32 s (135 k-points, light settings) to 47 s (40 k-points, spin-polarised) on 4 vCPUs (Intel Xeon), summing to 1.9 min.", "Our DFT code, r²SCAN single point, 8 runs: from 7 s (14 atoms, 135 k-points, spin-polarised, light settings) to 46 s (28 atoms, 72 k-points, spin-polarised, light settings) on 16 vCPUs, summing to 3.1 min.", "Our DFT code, r²SCAN relaxation, 2 runs (14 atoms): 20 s (324 k-points, 5 steps) and 23 s (135 k-points, 6 steps) on 16 vCPUs.", "Our DFT code, r²SCAN single point with band energies (14 atoms, 189 k-points, bands at 214 k-points): 18 s on 16 vCPUs (AMD EPYC).", "Our DFT code, r²SCAN single point with density of states (14 atoms, 81 k-points, 648-point k-mesh for the density of states): 36 s on 16 vCPUs (Intel Xeon).", "Our DFT code, r²SCAN+SOC single point with density of states (14 atoms, 81 k-points, 648-point k-mesh for the density of states): 73 s on 16 vCPUs (Intel Xeon).", "Together these used 1.7 vCPU-hours."]}}